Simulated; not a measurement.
{"formula": "ErAgSe2", "space_group": "P2_12_12_1", "property": "orbital make-up of the electronic states", "method": {"name": "r²SCAN, with Löwdin's projections of the states", "program": "our DFT code", "known_error": "In our tests on 61 crystals, our DFT code and VASP agreed within 0.05 eV on a centre and 1 point on a share nine times in ten, but another choice of orbitals often changes a share by 10 to 60% of itself, and typically moves a centre by 0.1 eV, or by 0.3 for an early metal's d and 0.7 for a metal's p."}, "notes": ["Our DFT code projects the states on free atoms' orbitals, made orthogonal by Löwdin's method, and our own script averages over energy, so counts and shares are approximate.", "A shell's centre is the mean energy of the middle 80% of its filled states, over all its element's atoms, and its marks are the means around their 10% and 90% points. Its count includes its share of the bonds, so a formally empty shell has one too.", "Energies are from the valence-band top, and states are counted down to −12 eV, or −17 for Er 5d and Se 4p. A shell may have gaps between its marks, so its centre is a mean and needn't be a level. Weight in a distant band can pull a mark far out, and the centre too.", "The shares of the highest filled and the lowest empty state are means over any states that are degenerate with them. Those within 0.3 eV can differ, since a flatter band nearby can outweigh that state.", "The rest of the states lies in shells that aren't named, such as most elements' outer s, or in no orbital, as between the atoms. Most metals' empty p shells aren't projected on, so their neighbours' counts and shares take in part of that weight.", "The d shell of Er is wide enough to take in part of the neighbours' states, so its weight in the filled states can be too high.", "These states are calculated without spin–orbit coupling, which would split Se 4p.", "The remaining notes are on the crystal's structure and ground state.", "A real form can lie above another if it is made at high pressure or temperature. DFT can also misrank two forms, as r²SCAN puts rutile above anatase, and hcp Co above bcc.", "Er is calculated as trivalent, with its 4f electrons held in the core, so their moment and levels are left out. Its PAW file is pslibrary's, regenerated with an added f projector that was set by agreement with VASP.", "r²SCAN puts Cu's and Ag's filled d levels too high, so such a compound's gap is typically 0.6 to 1.1 eV too narrow, and can close."], "structure": {"cell": {"a": 4.189, "b": 6.805, "c": 13.664}, "sites": [["Ag", "4a", -0.0088, 0.2073, 0.1248], ["Er", "4a", 0.227, 0.2081, 0.3718], ["Se", "4a", 0.2323, 0.4868, 0.5269], ["Se", "4a", 0.227, 0.087, 0.726]], "relaxed_in": "r²SCAN", "starting_structure": "a measured one from the Crystallography Open Database"}, "values": {"filled_shells": {"Ag 4d": {"electrons_per_atom": 9.8, "centre_eV": -3.6, "lower_mark_eV": -4.5, "upper_mark_eV": -1.9}, "Er 5d": {"electrons_per_atom": 1.8, "centre_eV": null, "lower_mark_eV": null, "upper_mark_eV": -1.3}, "Se 4p": {"electrons_per_atom": 4.8, "centre_eV": -2.75, "lower_mark_eV": -4.6, "upper_mark_eV": -0.9}}, "shares_within_0.3_eV_of_the_valence_band_top_percent": {"Se 4p": 74, "Ag 4d": 20, "Er 5d": 3, "the rest": 3}, "shares_within_0.3_eV_of_the_conduction_band_bottom_percent": {"Er 5d": 70, "Se 4p": 8, "Ag 4d": 1, "the rest": 22}, "shares_of_the_highest_filled_state_percent": {"Se 4p": 77, "Ag 4d": 20, "Er 5d": 1, "the rest": 2}, "shares_of_the_lowest_empty_state_percent": {"Er 5d": 77, "Se 4p": 5, "Ag 4d": 1, "the rest": 17}}, "ground_state": {"method": "r²SCAN", "program": "our DFT code", "energy_above_hull_meV_per_atom": 6, "magnetic_order_without_4f_moments": "none"}, "notes_on_the_results": {"notes": ["Part of Er 5d lies far down, among the s bands, which pull its lower mark down to −11.9 eV, and can pull its centre too, which comes out at −3.77 eV, so neither is given as a value.", "The remaining notes are on the crystal's structure and ground state.", "The crystal lies 6 meV per atom above another structure of this formula, one built by analogy with a form of ErAgTe₂, in space group P-42_1m."]}, "run_times": {"this_property": ["Our DFT code, r²SCAN single point with density of states (16 atoms, 72 k-points, 416-point k-mesh for the density of states): 1.8 min on 16 vCPUs (AMD EPYC)."]}}